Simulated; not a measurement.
{"formula": "La8FeAg2", "space_group": "C2/m", "property": "magnetic moments under pressure", "method": {"name": "r²SCAN, from cells of slightly less and more volume with the shape and atoms relaxed, at 0 K", "program": "dft", "known_error": "In our tests of r²SCAN on three strongly magnetic metals, the net moment's fall with pressure was within 12% of the measured one in two of them, but three times too small in YFe₂, and in 29 crystals whose d ln m/d ln V was 1 or more, another meta-GGA found no magnetic order in half, and typically differed by a factor of two in the rest."}, "notes": ["The remaining notes are on the crystal's structure and ground state.", "r²SCAN puts the magnetic metals Cr, Fe and Co too low in energy beside many of their compounds, so one that has been made can seem unstable, most of all where that element is among its competing phases.", "r²SCAN can give a metal moments that are too large, or that the real one lacks, and can choose the wrong order."], "caution": "The crystal's structure or ground state is in some doubt; see the notes after the results.", "structure": {"cell": {"a": 18.989, "b": 5.336, "c": 7.143, "beta": 108.41}, "sites": [["La", "4i", 0.0883, 0, 0.4634], ["La", "4i", 0.1657, 0, 0.9989], ["La", "4i", 0.3009, 0, 0.6762], ["La", "4i", 0.4797, 0, 0.2051], ["Fe", "2a", 0, 0, 0], ["Ag", "4i", 0.3264, 0, 0.2685]], "relaxed_in": "r²SCAN", "starting_structure": "a guess, made by putting other elements into a known structure and scaling its cell"}, "values": {"log_moment_slope_with_log_volume": 2.18, "hydrostatic_bulk_modulus_GPa": 29.8}, "ground_state": {"method": "r²SCAN", "program": "dft", "energy_above_hull_meV_per_atom": 68, "magnetic_order": "antiferromagnetic"}, "notes_on_the_results": {"notes": ["With 2% less and more volume (steps of 0.02 in ln V), and the shape and atoms relaxed, in the same magnetic order, the pressure changes by +0.61 and −0.58 GPa, which is a bulk modulus of 29.8 GPa. Each 1% of volume changes a by 0.34%, b by 0.30% and c by 0.28%, and the angles too.", "The integral of the spin density's size, which is 0.42 μB per atom, changes by −4.27% when squeezed and by +4.44% when stretched, so d ln m/d ln V is 2.18.", "The remaining notes are on the crystal's structure and ground state.", "Against the structure on which the magnetic orders were first compared, the lowest one's relaxation strains the crystal by up to 1.8% and shifts atoms by up to 0.06 Å."]}, "run_times": {"this_property": ["r²SCAN relaxation in a fixed cell, 9 runs (22 atoms, 140 k-points, spin-polarised): from 93 s (2 steps) to 3.5 min (4 steps) on 16 vCPUs (AMD EPYC), summing to 22 min."]}}